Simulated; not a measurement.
{"formula": "Zr", "space_group": "P6_3/mmc", "property": "a first look at the mean thermal expansion and, from orthorhombic up, each axis's", "method": {"name": "quasi-harmonic phonons in a learned potential, starting from the crystal as relaxed in r²SCAN", "program": "the learned potential PET-OMAD", "settings": {"potential": "PET-OMAD"}, "run_in": "PET-OMAD", "by_quantity": ["bulk modulus: PET-OMAD, Reuss's bound at 300 K, on a structure that the potential relaxed and DFT didn't", "Grüneisen parameter: PET-OMAD, quasi-harmonic to first order, on a structure that the potential relaxed and DFT didn't, at 300 K", "heat capacity: PET-OMAD, quasi-harmonic to first order, at constant pressure, on a structure that the potential relaxed and DFT didn't, at 300 K", "linear thermal expansion: PET-OMAD, quasi-harmonic to first order, on a structure that the potential relaxed and DFT didn't, at 300 K; a mean over directions", "mean linear thermal expansion: PET-OMAD, quasi-harmonic to first order, on a structure that the potential relaxed and DFT didn't; a mean over directions"], "in_general": "The potential, not DFT, relaxes the crystal, whose phonons are calculated with it pulled and pushed. Grüneisen's relation gives the expansion, at the volume of 0 K. A potential's phonons can change erratically with strain. Which axis expands most is often wrong. The potential gives the forces and stresses. Our own scripts relax the crystal and take its compliance and force constants by finite differences, phonopy interpolates those, and the scripts sum over the modes.", "caveats": ["The phonons are on a dense mesh, with the crystal pulled and pushed a little. The axes are those of its cell in P6_3/mmc, with a = 3.19 and c = 5.11 Å. The values along them are very unsure: the length of our pulls alone can part two equivalent directions by 10 × 10⁻⁶/K, as it did when hcp Zr was treated as orthorhombic.", "In our test PET-OMAD ranked the axes rightly for only 11 of 22 crystals. It leaves out electrons, spins, defects, melting and other changes of phase, and any anharmonicity beyond the modes' shift with strain.", "This first-order formula was chosen here over the full quasi-harmonic one because it matched measured expansions better, and this crystal may have been among those compared."]}, "notes": ["Thermal expansion, quasi-harmonic to first order, in the learned potential PET-OMAD, which learned PBEsol. The potential itself relaxed the crystal, to 22.46 Å³ per atom, and every value here is for that structure, which DFT didn't relax. The phonons are on a dense mesh, with the crystal pulled and pushed a little. The axes are those of its cell in P6_3/mmc, with a = 3.19 and c = 5.11 Å. The values along them are very unsure: the length of our pulls alone can part two equivalent directions by 10 × 10⁻⁶/K, as it did when hcp Zr was treated as orthorhombic. In our test PET-OMAD ranked the axes rightly for only 11 of 22 crystals. It leaves out electrons, spins, defects, melting and other changes of phase, and any anharmonicity beyond the modes' shift with strain."], "values": {"mean_linear_thermal_expansion_at_300_K_by_a_learned_potential_in_10⁻⁶/K": 7.0, "mean_linear_thermal_expansion_from_300_to_1000_K_by_a_learned_potential_in_10⁻⁶/K": 7.2, "mean_Grüneisen_parameter_at_300_K_by_a_learned_potential": 1.02, "thermal_pressure_coefficient_at_300_K_by_a_learned_potential_in_MPa/K": 1.82, "Reuss_bulk_modulus_at_300_K_by_a_learned_potential_in_GPa": "85.8 (and 87.2 at 0 K without vibrations)", "heat_capacity_at_constant_pressure_at_300_K_by_a_learned_potential_in_J/(K·mol_of_atoms)": 24.3, "thermal_expansion_along_a_at_300_K_by_a_learned_potential_in_10⁻⁶/K": 6.3, "thermal_expansion_along_b_at_300_K_by_a_learned_potential_in_10⁻⁶/K": 6.3, "thermal_expansion_along_c_at_300_K_by_a_learned_potential_in_10⁻⁶/K": 8.4}, "structure": {"cell": {"a": 3.246, "c": 5.153}, "sites": [["Zr", "2c", "1/3", "2/3", 0.25]], "relaxed_in": "r²SCAN", "starting_structure": "a measured one from the Crystallography Open Database"}, "notes_on_the_results": {"notes": ["At 300 K the mean linear coefficient is 7.0 × 10⁻⁶/K: 6.3 across c and 8.4 along c. The mean coefficient is 5.1 at 100 K, 6.6 at 200 K, 7.1 at 400 K, 7.2 at 500 K, 7.2 at 700 K, 7.2 at 1000 K and 7.3 at 1300 K, and averages 7.2 from 300 to 1000 K. The modes and the stiffness are kept as at 0 K, so a real crystal's coefficient usually rises further when hot.", "At 300 K the coefficient is the mean Grüneisen parameter, 1.02, times the heat capacity, 1.78 J/(K cm³), over three times the bulk modulus, 86.7 GPa by Reuss's bound, all at the volume that zero-point motion gives at 0 K. The first two multiply to the thermal pressure coefficient, by which the pressure rises at fixed volume: 1.82 MPa/K.", "The lowest third of the modes, at 79 cm⁻¹ on average, have a Grüneisen parameter of 0.46, and add 1.1 × 10⁻⁶/K to the mean coefficient. For the middle third (129 cm⁻¹) those are 1.00 and 2.3, and for the highest (167 cm⁻¹) 1.61 and 3.6.", "If the cell were held, the thermal pressure would grow by 1.72 across c and 2.11 along c, in MPa/K. The compliances that turn that into strain, at the volume of 0 K, are S₁₁ + S₁₂ = 7.51, S₁₃ = −3.15 and S₃₃ = 9.12 per TPa.", "Zero-point motion changes the static crystal's volume by +0.23%, and warming to 300 K by a further +0.46%. That takes the bulk modulus from the static crystal's 87.2 GPa to 85.8. The heat capacity at 300 K is 24.1 J/(K·mol of atoms) at constant volume, and 24.3 at constant pressure."]}, "run_times": {"this_calculation": ["The learned potential PET-OMAD, relaxation (2 atoms): 13 s on 4 vCPUs (AMD EPYC).", "The learned potential PET-OMAD, relaxation, and quasi-harmonic phonons in supercells (2-atom unit cell): 30 s on 4 vCPUs (AMD EPYC).", "Together these used 2.9 vCPU-minutes."]}}